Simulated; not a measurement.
{"formula": "Y3CuAl5", "space_group": "P-62m", "property": "electric field gradients and quadrupole couplings", "method": {"name": "r²SCAN", "program": "dft", "known_error": "In our tests on 74 crystals, 83 quadrupole couplings of various elements lay typically 10% from the measured ones, and within 25% four times in five, though small ones can be far off."}, "notes": ["The gradients are for atoms at rest. Vzz is the tensor's principal value of largest size. A coupling is the size of eQVzz/h, for the isotope's tabulated quadrupole moment Q (Stone, IAEA, INDC(NDS)-0833, 2021). A site's number counts its element's sites in the structure's order."], "caution": "Some of these results are doubtful; see the notes after them.", "structure": {"cell": {"a": 6.989, "c": 4.315}, "sites": [["Y", "3f", 0.4086, 0, 0], ["Cu", "1a", 0, 0, 0], ["Al", "2d", "1/3", "2/3", 0.5], ["Al", "3g", 0.7662, 0, 0.5]], "relaxed_in": "r²SCAN", "starting_structure": "a calculated one from the Alexandria database"}, "values": {"sites": {"Y": {"Vzz_1e21_V_per_m2": -5.3, "asymmetry": 0.17}, "Cu": {"Vzz_1e21_V_per_m2": 0.1, "asymmetry": 0.0, "Vzz_axis": "along c", "isotope": "63Cu", "quadrupole_coupling_size_MHz": 0.524, "highest_NQR_line_MHz": 0.262}, "Al1": {"Vzz_1e21_V_per_m2": -2.55, "asymmetry": 0.0, "isotope": "27Al", "quadrupole_coupling_size_MHz": 9.03, "highest_NQR_line_MHz": 2.71}, "Al2": {"Vzz_1e21_V_per_m2": 0.81, "asymmetry": 0.1, "isotope": "27Al", "quadrupole_coupling_size_MHz": 2.86, "highest_NQR_line_MHz": 0.856}}}, "ground_state": {"method": "r²SCAN", "program": "dft", "energy_above_hull_meV_per_atom": 13, "magnetic_order": "none"}, "notes_on_the_results": {"notes": ["At Cu, a coarser mesh of k-points changes the gradient by 12%.", "By Löwdin's projections, Cu's d orbitals hold 9.68 electrons, and dxy + dx²−y² − (dxz + dyz)/2 − dz² is +0.03, with z along the axis of Vzz. These counts move charge from anions to cations, so they compare only between sites with like neighbours, and to about 0.03 electron. A positive imbalance makes Vzz more positive, but uneven p orbitals, which aren't counted, often outweigh it.", "At Y, Al1 and Al2, a coarser mesh of k-points may change the gradient by up to a quarter, or by 0.04 × 10²¹ V/m² where it is small."]}, "run_times": {"this_property": ["r²SCAN single point with electric field gradients (9 atoms, 2,736 k-points): 17 s on 16 vCPUs (AMD EPYC).", "r²SCAN single point with electric field gradients (9 atoms, 1,215 k-points): 28 s on 4 vCPUs (AMD EPYC).", "r²SCAN single point (9 atoms, 588 k-points): 21 s on 4 vCPUs (AMD EPYC).", "Together these used 7.8 vCPU-minutes."]}}